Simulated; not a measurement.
{"formula": "Na3VOS3", "space_group": "Cmc2_1", "property": "dielectric response", "method": {"name": "r²SCAN perturbation theory, at 0 K", "program": "dft", "known_error": "In our tests against measurements, in r²SCAN, electronic permittivities under 5, in transition metals' compounds, were typically 10% off (4 crystals), and static ones under 20 were 4% off (85, mostly measured at room temperature)."}, "notes": ["The indices and the reflectance, at normal incidence, hold well below the gap and above the vibrations, and the polarisability is by Clausius and Mossotti's relation. A single permittivity is a mean over directions, and the single index and the reflectance follow from the mean electronic permittivity. The principal indices are listed lowest first, and the birefringence is their spread.", "Tensors have x along a and y in the plane of a and b, and a Born tensor is that of the atom at its site's listed position, with a row for each direction of the field. An element's sites are numbered in the structure's order.", "The listed frequencies are harmonic, at Γ and transverse, with each degenerate set given once. Stability away from Γ wasn't calculated.", "The static permittivity is for a cell that keeps its shape, so it leaves out any part from a piezoelectric strain.", "The remaining notes are on the crystal's structure and ground state.", "In our tests on thirteen oxides of pentavalent V, the gap in r²SCAN was from 13% narrower than the measured one to 30% wider, and more often wider."], "values": {"static_permittivity": 8.18, "electronic_permittivity": 3.83, "ionic_permittivity": 4.35, "refractive_index": 1.96, "principal_refractive_indices": [1.791, 2.031, 2.04], "birefringence": 0.248, "reflectance_below_the_gap": 0.105, "electronic_polarisability_Å3_per_formula_unit": 19.5, "static_permittivity_tensor": [[9.88, 0, 0], [0, 8.62, 0], [0, 0, 6.04]], "electronic_permittivity_tensor": [[4.16, 0, 0], [0, 4.12, 0], [0, 0, 3.21]], "born_charges_e": [{"site": "Na1", "mean": 1.32, "tensor": [[1.5, 0, 0], [0, 1.24, -0.01], [0, 0.23, 1.22]]}, {"site": "Na2", "mean": 1.11, "tensor": [[1.04, -0.41, -0.01], [-0.24, 1.1, 0.01], [-0.22, -0.1, 1.18]]}, {"site": "V", "mean": 2.42, "tensor": [[2.69, 0, 0], [0, 2.63, -0.06], [0, 0.11, 1.93]]}, {"site": "O", "mean": -1.39, "tensor": [[-0.74, 0, 0], [0, -0.6, 0.14], [0, 0.03, -2.83]]}, {"site": "S1", "mean": -1.63, "tensor": [[-1.04, 0, 0], [0, -2.98, 0.45], [0, 0.16, -0.88]]}, {"site": "S2", "mean": -1.46, "tensor": [[-2.25, -0.69, -0.47], [-0.87, -1.24, -0.27], [-0.31, -0.16, -0.9]]}], "infrared_active_frequencies_cm-1": [66, 79, 86, 92, 93, 110, 120, 120, 127, 144, 156, 161, 163, 166, 170, 172, 179, 200, 206, 210, 213, 221, 227, 230, 237, 327, 333, 354, 435, 436, 475, 476, 503, 888, 894], "permittivity_that_each_adds": [0.0, 0.09, 0.0, 0.3, 0.2, 0.0, 0.84, 0.73, 0.0, 0.31, 0.56, 0.09, 0.01, 0.01, 0.0, 0.12, 0.01, 0.02, 0.09, 0.04, 0.19, 0.13, 0.0, 0.04, 0.06, 0.0, 0.0, 0.01, 0.01, 0.02, 0.21, 0.0, 0.18, 0.07, 0.0], "other_optical_frequencies_cm-1": [50, 71, 109, 116, 153, 163, 176, 234, 349, 495], "highest_polar_longitudinal_frequency_cm-1": 917}, "structure": {"cell": {"a": 9.652, "b": 11.871, "c": 5.87}, "sites": [["Na", "4a", 0, 0.1186, 0], ["Na", "8b", 0.2065, 0.3794, 0.02], ["V", "4a", 0, 0.2965, 0.419], ["O", "4a", 0, 0.3014, 0.1374], ["S", "4a", 0, 0.1187, 0.5158], ["S", "8b", 0.1895, 0.376, 0.5344]], "relaxed_in": "r²SCAN", "starting_structure": "a measured one from the Crystallography Open Database"}, "ground_state": {"method": "r²SCAN", "program": "dft", "energy_above_hull_meV_per_atom": 0, "magnetic_order": "none"}, "notes_on_the_results": {"notes": ["Of the 4.35 that the ions add to the mean permittivity, 0.84 comes from the vibration at 120 cm⁻¹ (kinetic energy 75% Na and 22% S), 0.73 from that at 120 cm⁻¹ (82% Na) and 0.56 from that at 156 cm⁻¹ (74% Na, 11% V and 11% S). The lowest vibration that adds 0.1 or more is at 92 cm⁻¹ (50% Na and 47% S), and adds 0.30. The polar vibrations' mean frequency, weighted by what each adds and taken over inverse squares, is 136 cm⁻¹. That leaves out those under 92 cm⁻¹, which together add only 0.09.", "The lowest optical vibration's kinetic energy is 52% Na and 47% S, and the highest one's 75% O and 25% V."]}, "run_times": {"this_property": ["r²SCAN DFPT Γ-point phonons, permittivity and Born charges with their ground state (16 atoms, 48 k-points, further k-points of its own for the field's response): 50 s on 16 vCPUs (AMD EPYC)."]}}